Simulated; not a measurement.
{"formula": "Cs2PbICl3", "space_group": "I4mm", "property": "effective masses", "method": {"name": "r²SCAN+rVV10 without spin–orbit coupling or phonons, as the bare bands' conductivity masses, averaged over each edge's carriers at 300 K", "program": "The DFT code and BoltzTraP2 26.3.1", "known_error": "Without spin–orbit coupling, masses in compounds of Tl, Pb, Bi, Po or At can be far off, and in our tests on two lead chalcogenides were about four times the measured ones or more."}, "notes": ["A carrier's mass is the harmonic mean over directions.", "The distance to the next band is the least at one k-point, among the states within 0.1 eV of the edge.", "Spin–orbit coupling on its heavy atoms can change the masses markedly.", "Values are capped at 50 mₑ. A heavier mass is only rough, and the interpolation's noise can make it far too light.", "Coordinates of k are in the reciprocal axes of the conventional cell.", "The remaining notes are on the crystal's structure and ground state.", "Without spin–orbit coupling, the gap in r²SCAN+rVV10 of a halide of Tl or Pb is typically about 10% too narrow.", "With spin–orbit coupling a gap in r²SCAN+rVV10 is usually too narrow, so it needn't be nearer the real one than the gap without."], "structure": {"cell": {"a": 5.624, "c": 18.127}, "sites": [["Cs", "2a", 0, 0, 0], ["Cs", "2a", 0, 0, 0.2689], ["Pb", "2a", 0, 0, 0.6183], ["I", "2a", 0, 0, 0.7977], ["Cl", "2a", 0, 0, 0.464], ["Cl", "4b", 0, 0.5, 0.1254]], "relaxed_in": "r²SCAN+rVV10", "starting_structure": "a calculated one from the Open Quantum Materials Database"}, "values": {"electron_mass_mₑ": 0.42, "electron_masses_by_direction_mₑ": {"in the ab plane": 0.29, "along c": 3.2}, "electron_density_of_states_mass_mₑ": 0.86, "effective_density_of_conduction_states_at_300_K_per_cm3": 2e+19, "conduction_bottom_at": "zone-boundary point k = (0.5, 0.5, 0)", "distance_to_the_next_conduction_band_eV": 0.0, "hole_mass_mₑ": 0.46, "hole_masses_by_direction_mₑ": {"in the ab plane": 0.31, "along c": "over 50"}, "hole_density_of_states_mass_mₑ": 1.2, "effective_density_of_valence_states_at_300_K_per_cm3": 3.4e+19, "valence_top_at": "zone-boundary point k = (0.5, 0.5, 0)", "distance_to_the_next_valence_band_eV": 0.87}, "ground_state": {"method": "r²SCAN+rVV10", "program": "dft", "energy_above_hull_meV_per_atom": 22, "magnetic_order": "none"}, "notes_on_the_results": {"notes": ["Holes, whose edge lies at the zone-boundary point k = (0.5, 0.5, 0): 0.31 mₑ in the ab plane and 2000 along c, with a harmonic mean of 0.46. Their density-of-states mass, with all bands and valleys, is 1.22 mₑ. At the edge's own wavevector, the next band lies 0.97 eV lower. Among the states within 0.1 eV of the edge, that vertical distance falls to about 0.87 eV."]}, "run_times": {"this_property": ["r²SCAN+rVV10 single point with band energies (7 atoms, 32 k-points, bands at 30 k-points): 17 s on 4 vCPUs (Intel Xeon).", "r²SCAN+rVV10 single point with band energies, 5 runs (7 atoms, 32 k-points): from 7 s (bands at 101 k-points) to 18 s (bands at 169 k-points) on 16 vCPUs (Intel Xeon), summing to 62 s.", "BoltzTraP2, band interpolation and Boltzmann transport (7 atoms, 3 bands, 530 irreducible k-points): 9 s on 4 vCPUs (AMD EPYC).", "Together these used 18 vCPU-minutes."]}}